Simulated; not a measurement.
{"formula": "Rb3CeNb2O8", "space_group": "P-3m1", "property": "Bader charges", "method": {"name": "r²SCAN+U (U = 1 eV on Ce), with Bader's analysis of the density", "program": "our DFT code", "known_error": "In our tests on over 100 crystals, our DFT code's and VASP's mean charges of an element differed by 0.01 e in the median, and by about 0.3 e at most, in perchlorates, where our DFT code's match a calculation with all the electrons."}, "notes": ["Sites are numbered by element in the order of the structure's list, and are given only where an element's atoms differ by 0.05 e or more.", "A Bader charge is not an oxidation state: in a salt it's usually smaller, and in an alloy it also counts how the atoms share the space.", "Our own script averages the atoms' charges, and gives any maximum of the density on a bond between two like atoms of a non-metal or metalloid to those atoms.", "The remaining notes are on the crystal's structure and ground state.", "In our tests on UO₂, CeO₂ and CeF₃, the gap in r²SCAN+U was about 1 to 3 eV too narrow (against the measured gaps in Chen and Kaltsoyannis, J. Phys. Chem. C 126, 11426, 2022; Lukens et al., Chemical Science, 2023; and Itoh et al., Journal of Luminescence, 2009).", "r²SCAN+U can choose the wrong magnetic order, or give one to a crystal that really has none."], "caution": "The crystal's structure or ground state is in some doubt; see the notes after the results.", "values": {"mean_charges_e": {"Rb": 0.86, "Ce": 2.2, "Nb": 2.64, "O": -1.26}, "charges_of_unlike_sites_e": {"O1": -1.18, "O2": -1.29}, "mean_basin_volumes_Å3": {"Rb": 26.4, "Ce": 18.2, "Nb": 11.8, "O": 19.3}}, "structure": {"cell": {"a": 6.314, "c": 7.971}, "sites": [["Rb", "1a", 0, 0, 0], ["Rb", "2d", "1/3", "2/3", 0.3226], ["Ce", "1b", 0, 0, 0.5], ["Nb", "2d", "1/3", "2/3", 0.7665], ["O", "2d", "1/3", "2/3", 0.9909], ["O", "6i", 0.1737, 0.8263, 0.681]], "relaxed_in": "r²SCAN+U (U = 1 eV on Ce)", "starting_structure": "a calculated one, made by putting other elements into a structure from the Materials Project or the Crystallography Open Database and relaxing it with the learned potential PET-OMat"}, "ground_state": {"method": "r²SCAN+U", "program": "our DFT code", "energy_above_hull_meV_per_atom": 1, "magnetic_order": "ferromagnetic", "kind_of_order_is_decided_in_this_method": false}, "notes_on_the_results": {"notes": ["The remaining notes are on the crystal's structure and ground state.", "The magnetic order is undecided, since the lowest states are too close to rank with confidence."]}, "run_times": {"this_property": ["Our DFT code, r²SCAN+U single point with Bader charges (14 atoms, 144 k-points, spin-polarised): 78 s on 4 vCPUs (Intel Xeon)."]}}